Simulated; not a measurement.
{"formula": "C13H13O5PW", "space_group": "P-1", "property": "Bader charges", "method": {"name": "r²SCAN+rVV10, with Bader's analysis of the density", "program": "our DFT code", "known_error": "In our tests on over 100 crystals, our DFT code's and VASP's mean charges of an element differed by 0.01 e in the median, and by about 0.3 e at most, in perchlorates, where our DFT code's match a calculation with all the electrons."}, "notes": ["Sites are numbered by element in the order of the structure's list, and are given only where an element's atoms differ by 0.05 e or more.", "A Bader charge is not an oxidation state: in a salt it's usually smaller, and in an alloy it also counts how the atoms share the space.", "Our own script averages the atoms' charges, and gives any maximum of the density on a bond between two like atoms of a non-metal or metalloid to those atoms.", "The values leave out spin–orbit coupling.", "The remaining notes are on the crystal's structure and ground state.", "In a crystal of molecules, the gap in r²SCAN+rVV10 was typically 35 to 45% narrower than by G₀W₀ in our tests."], "values": {"mean_charges_e": {"W": 1.54, "H": 0.03, "C": 0.21, "P": 1.34, "O": -1.2}, "charges_of_unlike_sites_e": {"H1": 0.02, "H2": 0.01, "H3": 0.06, "H4": 0.02, "H5": 0.0, "H6": 0.05, "H7": 0.03, "H8": 0.08, "H9": 0.02, "H10": 0.07, "H11": 0.03, "H12": 0.06, "H13": 0.0, "C1": 0.86, "C2": 0.82, "C3": 0.86, "C4": 0.0, "C5": 0.06, "C6": -0.65, "C7": 0.0, "C8": 0.88, "C9": -0.53, "C10": -0.01, "C11": -0.51, "C12": 0.87, "C13": 0.05}, "mean_basin_volumes_Å3": {"W": 13.6, "H": 6.9, "C": 10.1, "P": 14.9, "O": 18.9}}, "structure": {"cell": {"a": 6.489, "b": 8.662, "c": 13.147, "alpha": 71.82, "beta": 85.48, "gamma": 79.98}, "sites": [["W", "2i", 0.1973, 0.4833, 0.3149], ["H", "2i", 0.0039, 0.8583, 0.9349], ["H", "2i", 0.0757, 0.0324, 0.8355], ["H", "2i", 0.1031, 0.0435, 0.4023], ["H", "2i", 0.123, 0.7487, 0.7833], ["H", "2i", 0.2796, 0.8556, 0.042], ["H", "2i", 0.3072, 0.0487, 0.482], ["H", "2i", 0.2975, 0.6012, 0.9718], ["H", "2i", 0.32, 1.0068, 0.6827], ["H", "2i", 0.3553, 0.0291, 0.9438], ["H", "2i", 0.348, 0.9169, 0.3997], ["H", "2i", 0.3725, 0.259, 0.0209], ["H", "2i", 0.3722, -0.0023, 0.1986], ["H", "2i", 0.4816, 0.5763, 0.8692], ["C", "2i", 0.06, 0.6217, 0.6233], ["C", "2i", 0.0617, 0.6865, 0.3475], ["C", "2i", 0.0614, 0.5542, 0.1692], ["C", "2i", 0.1348, 0.9086, 0.8861], ["C", "2i", 0.2355, 0.7951, 0.8191], ["C", "2i", 0.272, 0.0365, 0.4052], ["C", "2i", 0.3176, 0.9064, 0.9567], ["C", "2i", 0.3276, 0.395, 0.4618], ["C", "2i", 0.3857, 0.8919, 0.7399], ["C", "2i", 0.3823, 0.6663, 0.9011], ["C", "2i", 0.4326, 0.1107, 0.1899], ["C", "2i", 0.449, 0.5985, 0.2527], ["C", "2i", 0.4987, 0.2088, 0.0777], ["P", "2i", 0.3587, 0.2045, 0.2972], ["O", "2i", 0.0161, 0.197, 0.6305], ["O", "2i", 0.0222, 0.4097, 0.9106], ["O", "2i", 0.2073, 0.6792, 0.5894], ["O", "2i", 0.3983, 0.3417, 0.5453], ["O", "2i", 0.4152, 0.3297, 0.7815]], "relaxed_in": "r²SCAN+rVV10", "starting_structure": "a measured one from the Crystallography Open Database"}, "ground_state": {"method": "r²SCAN+rVV10", "program": "our DFT code", "energy_above_hull_meV_per_atom": 324, "magnetic_order": "none"}, "run_times": {"this_property": ["Our DFT code, r²SCAN+rVV10 single point with Bader charges (66 atoms, 72 k-points): 74 s on 16 vCPUs (Intel Xeon)."]}}